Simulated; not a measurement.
{"formula": "La3CeO6", "space_group": "R-3", "property": "Bader charges", "method": {"name": "r²SCAN+U (U = 1 eV on Ce), with Bader's analysis of the density", "program": "our DFT code", "known_error": "In our tests on over 100 crystals, our DFT code's and VASP's mean charges of an element differed by 0.01 e in the median, and by about 0.3 e at most, in perchlorates, where our DFT code's match a calculation with all the electrons."}, "notes": ["A Bader charge is not an oxidation state: in a salt it's usually smaller, and in an alloy it also counts how the atoms share the space.", "Our own script averages the atoms' charges, and gives any maximum of the density on a bond between two like atoms of a non-metal or metalloid to those atoms.", "The remaining notes are on the crystal's structure and ground state.", "In our tests on UO₂, CeO₂ and CeF₃, the gap in r²SCAN+U was about 1 to 3 eV too narrow (against the measured gaps in Chen and Kaltsoyannis, J. Phys. Chem. C 126, 11426, 2022; Lukens et al., Chemical Science, 2023; and Itoh et al., Journal of Luminescence, 2009).", "r²SCAN+U can choose the wrong magnetic order, or give one to a crystal that really has none."], "caution": "The crystal's structure or ground state is in some doubt; see the notes after the results.", "values": {"mean_charges_e": {"La": 2.1, "Ce": 2.07, "O": -1.4}, "mean_basin_volumes_Å3": {"La": 20.3, "Ce": 18.3, "O": 17.2}}, "structure": {"cell": {"a": 10.258, "c": 12.032}, "sites": [["La", "18f", 0.0369, 0.2653, 0.2112], ["Ce", "3a", 0, 0, 0], ["Ce", "3b", 0, 0, 0.5], ["O", "18f", 0.0279, 0.1867, 0.8703], ["O", "18f", 0.0293, 0.2195, 0.4052]], "relaxed_in": "r²SCAN+U (U = 1 eV on Ce)", "starting_structure": "a calculated one from the Alexandria database"}, "ground_state": {"method": "r²SCAN+U", "program": "our DFT code", "energy_above_hull_meV_per_atom": 17, "magnetic_order": "ferromagnetic", "kind_of_order_is_decided_in_this_method": false}, "notes_on_the_results": {"notes": ["The remaining notes are on the crystal's structure and ground state.", "Another structure of this formula, one built by analogy in space group P1, lies 16 meV per atom below the crystal.", "The magnetic order is undecided, since the lowest states are too close to rank with confidence."]}, "run_times": {"this_property": ["Our DFT code, r²SCAN+U single point with Bader charges (20 atoms, 128 k-points, spin-polarised): 59 s on 16 vCPUs (Intel Xeon)."]}}